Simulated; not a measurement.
{"formula": "ZnIn2Se2S2", "space_group": "C2", "property": "effective masses", "method": {"name": "r²SCAN+rVV10 without spin–orbit coupling or phonons, as the bare bands' conductivity masses, averaged over each edge's carriers at 300 K", "program": "The DFT code and BoltzTraP2 26.3.1", "known_error": "In our tests against HSE06 with spin–orbit coupling, r²SCAN's mean masses were 8% off for the electrons of 12 semiconductors and 13% off for the holes of nine, which were mostly too light."}, "notes": ["A carrier's mass is the harmonic mean over directions.", "The distance to the next band is the least at one k-point, among the states within 0.1 eV of the edge.", "Spin–orbit coupling on its heavy atoms can change the masses markedly.", "The remaining notes are on the crystal's structure and ground state.", "The gap in r²SCAN+rVV10 is typically 20 to 30% too narrow, by our tests."], "values": {"electron_mass_mₑ": 0.19, "electron_masses_by_direction_mₑ": {"at 6° from a": 0.17, "at 6° from the normal to the ab plane": 0.19, "along b": 0.21}, "electron_density_of_states_mass_mₑ": 0.18, "effective_density_of_conduction_states_at_300_K_per_cm3": 1.9e+18, "conduction_bottom_at": "Γ", "distance_to_the_next_conduction_band_eV": 1.39, "hole_mass_mₑ": 0.54, "hole_masses_by_direction_mₑ": {"at 2° from a": 0.23, "along b": 1.0, "at 2° from the normal to the ab plane": 5.2}, "hole_density_of_states_mass_mₑ": 0.97, "effective_density_of_valence_states_at_300_K_per_cm3": 2.4e+19, "valence_top_at": "Γ", "distance_to_the_next_valence_band_eV": 0.1}, "structure": {"cell": {"a": 7.849, "b": 11.291, "c": 5.585, "beta": 134.44}, "sites": [["Zn", "2a", 0, 0, 0], ["In", "2a", 0, 0.503, 0], ["In", "2b", 0, 0.7586, 0.5], ["Se", "4c", 0.2104, 0.1372, 0.477], ["S", "4c", 0.2469, 0.3772, 0.9741]], "relaxed_in": "r²SCAN+rVV10", "starting_structure": "a calculated one from the Open Quantum Materials Database"}, "ground_state": {"method": "r²SCAN+rVV10", "program": "dft", "energy_above_hull_meV_per_atom": 20, "magnetic_order": "none"}, "run_times": {"this_property": ["r²SCAN+rVV10 single point with band energies (7 atoms, 48 k-points, bands at 94 k-points): 18 s on 4 vCPUs (AMD EPYC).", "r²SCAN+rVV10 single point with band energies, 4 runs (7 atoms, 48 k-points): from 14 s (bands at 262 k-points) to 22 s (bands at 320 k-points) on 16 vCPUs (AMD EPYC), summing to 67 s.", "BoltzTraP2, band interpolation and Boltzmann transport (7 atoms, 4 bands, 614 irreducible k-points): 6 s on 4 vCPUs (AMD EPYC).", "Together these used 19 vCPU-minutes."]}}